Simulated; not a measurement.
{"material": "amorphous Ga₀.₉Sc₀.₁O₁.₅ on 4H-SiC", "family": "amorphous insulators on GaN and silicon carbide", "design": {"channel": "4H-SiC", "host": "Ga", "guest": "Sc", "share": 0.1, "nitrogen": 0}, "what": "one periodic stack of amorphous Ga₀.₉Sc₀.₁O₁.₅ and 4H-SiC(0001), with two interfaces", "formula": "Ga41Sc5C120H24O81Si120", "method": "Quenched from the melt with the learned potential PET-MAD, and partly relaxed in r²SCAN with the channel's inner planes held. The barriers use this stack's line-up, HSE06 edges for the channel, and dielectric-dependent PBE0 edges for the vibrating glass. The channel is two mirrored halves, whose backs are capped with hydrogen and face each other across a gap.", "check_against_measurements": {"summary": "Barriers for holes were compared with 18 photoemission values from three groups, mostly of simple oxides on GaN. A change of insulator within one group's values was 0.63 eV off, against 1.03 eV for predicting no change, but among the metal oxides alone it was hardly better than predicting no change. Barriers for electrons failed the same check (1.6 eV off, no better than no change), and oxynitrides, the interface's own dipole and the other properties are unchecked.", "properties": {"barrier for holes": {"bar": "missed, with an error in a change of 0.63 eV, where 0.5 was allowed and predicting no change gives 1.03", "least_change_taken_as_resolved": "0.65 eV"}}, "failed": {"barrier for electrons": "an error in a change of 1.63 eV, against a bar of 0.50 and 1.60 for predicting no change"}}, "known_limit": "Against 12 measured cases on GaN and SiC, ten of this method's conduction edges were within about 0.8 eV, as often high as low. MgO's was about 3 eV too low, and that of an oxide of Al and Ti 1.5 eV too high. So a change in the barrier for electrons between insulators was no better than predicting none.", "caveats": ["By our own rule, a cell is partly crystallised if its cations' strongest Bragg peak is over half a perfect crystal's. Glassy ones have 0.15 to 0.4 of it, and some lie between.", "The hybrid's gaps of these glasses can miss those of real films by about 2 eV either way. Silica's is 9.9 eV against a measured 8.9 (Afanas'ev and Stesmans, 2000), and MgO's barriers on GaN are 2.3 eV for holes and 0.1 for electrons, against a measured 1.2 and 2.8 (Supardan and colleagues, 2019)."], "quench_ps": 13.8, "partly_crystallised": false, "strongest_bragg_peak_of_the_cations": 0.222, "barriers_ev": {"electrons": -0.881, "holes": 2.612}, "r2scan_gap_at_one_k_point_ev": 1.985, "largest_force_left_ev_angstrom": 0.097, "structure_from_learned_potential": {"lattice_angstrom": [[9.228, 5.328, 0.0], [-9.228, 5.328, 0.0], [0.0, 0.0, 45.137]], "sites_fractional": [["Si", 0.0024, 0.5039, 0.6072], ["Si", 0.1687, 0.8373, 0.6075], ["Si", 0.9998, 0.004, 0.6072], ["Si", 0.1666, 0.3427, 0.6088], ["Si", 0.3385, 0.6702, 0.6072], ["Si", 0.3346, 0.1678, 0.6069], ["Si", 0.4987, 0.4975, 0.6089], ["Si", 0.6651, 0.8347, 0.6069], ["Si", 0.4972, 0.0016, 0.6065], ["Si", 0.6679, 0.3369, 0.6081], ["Si", 0.8357, 0.6725, 0.6068], ["Si", 0.832, 0.1694, 0.607], ["C", 0.1695, 0.6691, 0.5937], ["C", 0.3332, 0.0017, 0.5925], ["C", 0.1673, 0.1725, 0.5945], ["C", 0.336, 0.5027, 0.5935], ["C", 0.5011, 0.8369, 0.5928], ["C", 0.5016, 0.3352, 0.5934], ["C", 0.6654, 0.6672, 0.5944], ["C", 0.8317, 0.0015, 0.5932], ["C", 0.6648, 0.1689, 0.5936], ["C", 0.8349, 0.504, 0.5937], ["C", 0.0014, 0.8371, 0.5933], ["C", 0.9983, 0.3357, 0.5934], ["Si", 0.1671, 0.6669, 0.5517], ["Si", 0.3334, 0.0002, 0.5512], ["Si", 0.1667, 0.1681, 0.5521], ["Si", 0.3338, 0.5001, 0.5518], ["Si", 0.5, 0.8338, 0.5512], ["Si", 0.5003, 0.3338, 0.5517], ["Si", 0.666, 0.6664, 0.5519], ["Si", 0.8329, 0.0002, 0.5515], ["Si", 0.666, 0.1671, 0.5516], ["Si", 0.8335, 0.5005, 0.5516], ["Si", 0.0003, 0.8339, 0.5515], ["Si", 0.9998, 0.3337, 0.5516], ["C", 0.1667, 0.5, 0.5375], ["C", 0.3333, 0.8333, 0.5375], ["C", 0.1667, 1.0, 0.5375], ["C", 0.3333, 0.3333, 0.5375], ["C", 0.5, 0.6667, 0.5375], ["C", 0.5, 0.1667, 0.5375], ["C", 0.6667, 0.5, 0.5375], ["C", 0.8333, 0.8333, 0.5375], ["C", 0.6667, 1.0, 0.5375], ["C", 0.8333, 0.3333, 0.5375], ["C", 0.0, 0.6667, 0.5375], ["C", 0.0, 0.1667, 0.5375], ["Si", 0.1667, 0.5, 0.4956], ["Si", 0.3333, 0.8333, 0.4956], ["Si", 0.1667, 1.0, 0.4956], ["Si", 0.3333, 0.3333, 0.4956], ["Si", 0.5, 0.6667, 0.4956], ["Si", 0.5, 0.1667, 0.4956], ["Si", 0.6667, 0.5, 0.4956], ["Si", 0.8333, 0.8333, 0.4956], ["Si", 0.6667, 1.0, 0.4956], ["Si", 0.8333, 0.3333, 0.4956], ["Si", 0.0, 0.6667, 0.4956], ["Si", 0.0, 0.1667, 0.4956], ["C", 0.1667, 0.6667, 0.4816], ["C", 0.3333, 0.0, 0.4816], ["C", 0.1667, 0.1667, 0.4816], ["C", 0.3333, 0.5, 0.4816], ["C", 0.5, 0.8333, 0.4816], ["C", 0.5, 0.3333, 0.4816], ["C", 0.6667, 0.6667, 0.4816], ["C", 0.8333, 0.0, 0.4816], ["C", 0.6667, 0.1667, 0.4816], ["C", 0.8333, 0.5, 0.4816], ["C", 0.0, 0.8333, 0.4816], ["C", 0.0, 0.3333, 0.4816], ["Si", 0.1667, 0.6667, 0.4398], ["Si", 0.3333, 0.0, 0.4398], ["Si", 0.1667, 0.1667, 0.4398], ["Si", 0.3333, 0.5, 0.4398], ["Si", 0.5, 0.8333, 0.4398], ["Si", 0.5, 0.3333, 0.4398], ["Si", 0.6667, 0.6667, 0.4398], ["Si", 0.8333, 0.0, 0.4398], ["Si", 0.6667, 0.1667, 0.4398], ["Si", 0.8333, 0.5, 0.4398], ["Si", 0.0, 0.8333, 0.4398], ["Si", 0.0, 0.3333, 0.4398], ["C", 1.0, 0.5, 0.426], ["C", 0.1667, 0.8333, 0.426], ["C", 0.0, 0.0, 0.426], ["C", 0.1667, 0.3333, 0.426], ["C", 0.3333, 0.6667, 0.426], ["C", 0.3333, 0.1667, 0.426], ["C", 0.5, 0.5, 0.426], ["C", 0.6667, 0.8333, 0.426], ["C", 0.5, 1.0, 0.426], ["C", 0.6667, 0.3333, 0.426], ["C", 0.8333, 0.6667, 0.426], ["C", 0.8333, 0.1667, 0.426], ["Si", 1.0, 0.5, 0.384], ["Si", 0.1667, 0.8333, 0.384], ["Si", 0.0, 0.0, 0.384], ["Si", 0.1667, 0.3333, 0.384], ["Si", 0.3333, 0.6667, 0.384], ["Si", 0.3333, 0.1667, 0.384], ["Si", 0.5, 0.5, 0.384], ["Si", 0.6667, 0.8333, 0.384], ["Si", 0.5, 1.0, 0.384], ["Si", 0.6667, 0.3333, 0.384], ["Si", 0.8333, 0.6667, 0.384], ["Si", 0.8333, 0.1667, 0.384], ["C", 0.1667, 0.6667, 0.37], ["C", 0.3333, 0.0, 0.37], ["C", 0.1667, 0.1667, 0.37], ["C", 0.3333, 0.5, 0.37], ["C", 0.5, 0.8333, 0.37], ["C", 0.5, 0.3333, 0.37], ["C", 0.6667, 0.6667, 0.37], ["C", 0.8333, 0.0, 0.37], ["C", 0.6667, 0.1667, 0.37], ["C", 0.8333, 0.5, 0.37], ["C", 0.0, 0.8333, 0.37], ["C", 0.0, 0.3333, 0.37], ["H", 0.1667, 0.6667, 0.3463], ["H", 0.3333, 0.0, 0.3463], ["H", 0.1667, 0.1667, 0.3463], ["H", 0.3333, 0.5, 0.3463], ["H", 0.5, 0.8333, 0.3463], ["H", 0.5, 0.3333, 0.3463], ["H", 0.6667, 0.6667, 0.3463], ["H", 0.8333, 0.0, 0.3463], ["H", 0.6667, 0.1667, 0.3463], ["H", 0.8333, 0.5, 0.3463], ["H", 0.0, 0.8333, 0.3463], ["H", 0.0, 0.3333, 0.3463], ["Si", 1.0, 0.5021, 0.0002], ["Si", 0.1643, 0.8348, 0.0017], ["Si", 0.9958, 0.0002, 0.9995], ["Si", 0.1662, 0.3365, 0.9989], ["Si", 0.3304, 0.6677, 0.0008], ["Si", 0.329, 0.1639, 0.9982], ["Si", 0.496, 0.5005, 0.0004], ["Si", 0.6682, 0.8329, 0.9995], ["Si", 0.5002, 0.0014, 0.9995], ["Si", 0.6659, 0.3324, 0.9993], ["Si", 0.8309, 0.6647, 0.9992], ["Si", 0.831, 0.166, 0.0002], ["C", 0.1652, 0.6684, 0.0145], ["C", 0.3327, 0.0008, 0.0139], ["C", 0.1642, 0.1676, 0.0129], ["C", 0.3304, 0.5009, 0.0143], ["C", 0.5002, 0.8331, 0.0131], ["C", 0.4967, 0.3319, 0.0126], ["C", 0.6649, 0.6658, 0.014], ["C", 0.8314, 0.0001, 0.0139], ["C", 0.6661, 0.1669, 0.0141], ["C", 0.8327, 0.4998, 0.0137], ["C", 0.9969, 0.8341, 0.0139], ["C", 0.9986, 0.3337, 0.0134], ["Si", 0.1663, 0.6669, 0.0561], ["Si", 0.3335, 0.0006, 0.0556], ["Si", 0.1664, 0.1669, 0.0551], ["Si", 0.3328, 0.5, 0.0559], ["Si", 0.5003, 0.8333, 0.0554], ["Si", 0.4992, 0.3327, 0.055], ["Si", 0.6664, 0.6665, 0.0556], ["Si", 0.8331, 0.9999, 0.0557], ["Si", 0.6667, 0.1669, 0.0557], ["Si", 0.8331, 0.4999, 0.0555], ["Si", 0.9992, 0.8335, 0.0557], ["Si", 0.9997, 0.3333, 0.0555], ["C", 0.1667, 0.5, 0.0696], ["C", 0.3333, 0.8333, 0.0696], ["C", 0.1667, 1.0, 0.0696], ["C", 0.3333, 0.3333, 0.0696], ["C", 0.5, 0.6667, 0.0696], ["C", 0.5, 0.1667, 0.0696], ["C", 0.6667, 0.5, 0.0696], ["C", 0.8333, 0.8333, 0.0696], ["C", 0.6667, 1.0, 0.0696], ["C", 0.8333, 0.3333, 0.0696], ["C", 0.0, 0.6667, 0.0696], ["C", 0.0, 0.1667, 0.0696], ["Si", 0.1667, 0.5, 0.1116], ["Si", 0.3333, 0.8333, 0.1116], ["Si", 0.1667, 1.0, 0.1116], ["Si", 0.3333, 0.3333, 0.1116], ["Si", 0.5, 0.6667, 0.1116], ["Si", 0.5, 0.1667, 0.1116], ["Si", 0.6667, 0.5, 0.1116], ["Si", 0.8333, 0.8333, 0.1116], ["Si", 0.6667, 1.0, 0.1116], ["Si", 0.8333, 0.3333, 0.1116], ["Si", 0.0, 0.6667, 0.1116], ["Si", 0.0, 0.1667, 0.1116], ["C", 0.1667, 0.6667, 0.1255], ["C", 0.3333, 0.0, 0.1255], ["C", 0.1667, 0.1667, 0.1255], ["C", 0.3333, 0.5, 0.1255], ["C", 0.5, 0.8333, 0.1255], ["C", 0.5, 0.3333, 0.1255], ["C", 0.6667, 0.6667, 0.1255], ["C", 0.8333, 0.0, 0.1255], ["C", 0.6667, 0.1667, 0.1255], ["C", 0.8333, 0.5, 0.1255], ["C", 0.0, 0.8333, 0.1255], ["C", 0.0, 0.3333, 0.1255], ["Si", 0.1667, 0.6667, 0.1674], ["Si", 0.3333, 0.0, 0.1674], ["Si", 0.1667, 0.1667, 0.1674], ["Si", 0.3333, 0.5, 0.1674], ["Si", 0.5, 0.8333, 0.1674], ["Si", 0.5, 0.3333, 0.1674], ["Si", 0.6667, 0.6667, 0.1674], ["Si", 0.8333, 0.0, 0.1674], ["Si", 0.6667, 0.1667, 0.1674], ["Si", 0.8333, 0.5, 0.1674], ["Si", 0.0, 0.8333, 0.1674], ["Si", 0.0, 0.3333, 0.1674], ["C", 1.0, 0.5, 0.1812], ["C", 0.1667, 0.8333, 0.1812], ["C", 0.0, 0.0, 0.1812], ["C", 0.1667, 0.3333, 0.1812], ["C", 0.3333, 0.6667, 0.1812], ["C", 0.3333, 0.1667, 0.1812], ["C", 0.5, 0.5, 0.1812], ["C", 0.6667, 0.8333, 0.1812], ["C", 0.5, 1.0, 0.1812], ["C", 0.6667, 0.3333, 0.1812], ["C", 0.8333, 0.6667, 0.1812], ["C", 0.8333, 0.1667, 0.1812], ["Si", 1.0, 0.5, 0.2231], ["Si", 0.1667, 0.8333, 0.2231], ["Si", 0.0, 0.0, 0.2231], ["Si", 0.1667, 0.3333, 0.2231], ["Si", 0.3333, 0.6667, 0.2231], ["Si", 0.3333, 0.1667, 0.2231], ["Si", 0.5, 0.5, 0.2231], ["Si", 0.6667, 0.8333, 0.2231], ["Si", 0.5, 1.0, 0.2231], ["Si", 0.6667, 0.3333, 0.2231], ["Si", 0.8333, 0.6667, 0.2231], ["Si", 0.8333, 0.1667, 0.2231], ["C", 0.1667, 0.6667, 0.2371], ["C", 0.3333, 0.0, 0.2371], ["C", 0.1667, 0.1667, 0.2371], ["C", 0.3333, 0.5, 0.2371], ["C", 0.5, 0.8333, 0.2371], ["C", 0.5, 0.3333, 0.2371], ["C", 0.6667, 0.6667, 0.2371], ["C", 0.8333, 0.0, 0.2371], ["C", 0.6667, 0.1667, 0.2371], ["C", 0.8333, 0.5, 0.2371], ["C", 0.0, 0.8333, 0.2371], ["C", 0.0, 0.3333, 0.2371], ["H", 0.1667, 0.6667, 0.2608], ["H", 0.3333, 0.0, 0.2608], ["H", 0.1667, 0.1667, 0.2608], ["H", 0.3333, 0.5, 0.2608], ["H", 0.5, 0.8333, 0.2608], ["H", 0.5, 0.3333, 0.2608], ["H", 0.6667, 0.6667, 0.2608], ["H", 0.8333, 0.0, 0.2608], ["H", 0.6667, 0.1667, 0.2608], ["H", 0.8333, 0.5, 0.2608], ["H", 0.0, 0.8333, 0.2608], ["H", 0.0, 0.3333, 0.2608], ["O", 0.2389, 0.7181, 0.6892], ["O", 0.2497, 0.6866, 0.8582], ["O", 0.31, 0.1446, 0.9622], ["O", 0.4097, 0.4626, 0.7528], ["O", 0.5843, 0.1947, 0.8349], ["O", 0.8295, 0.1428, 0.8471], ["Ga", 0.8591, 0.5954, 0.738], ["Sc", 0.6686, 0.6465, 0.9373], ["O", 0.6876, 0.8367, 0.963], ["Ga", 0.9642, 0.2687, 0.7173], ["Ga", 0.43, 0.8363, 0.7658], ["O", 0.7985, 0.2278, 0.7957], ["Ga", 0.1648, 0.6845, 0.9423], ["O", 0.5618, 0.2387, 0.7625], ["O", 0.8379, 0.5872, 0.6964], ["O", 0.8892, 0.9806, 0.7554], ["Ga", 0.8997, 0.5332, 0.8824], ["O", 0.1244, 0.3213, 0.8574], ["O", 0.5817, 0.4567, 0.8068], ["O", 0.9907, 0.9966, 0.9625], ["Ga", 0.0813, 0.127, 0.7651], ["O", 0.8369, 0.3699, 0.9086], ["O", 0.5249, 0.1515, 0.9065], ["Ga", 0.5893, 0.7843, 0.889], ["O", 0.2776, 0.6512, 0.7529], ["O", 0.0211, 0.9148, 0.6952], ["O", 0.9878, 0.4769, 0.8529], ["O", 0.2315, 0.8109, 0.8086], ["O", 0.4856, 0.5116, 0.9642], ["Ga", 0.7493, 0.2689, 0.7596], ["O", 0.1562, 0.8323, 0.9648], ["Sc", 0.248, 0.4774, 0.7773], ["O", 0.7857, 0.8124, 0.9016], ["O", 0.3439, 0.1621, 0.6426], ["O", 0.3518, 0.9543, 0.7557], ["Ga", 0.8529, 0.7609, 0.6803], ["O", 0.7547, 0.7641, 0.8156], ["Ga", 0.5289, 0.7185, 0.6783], ["O", 0.6438, 0.9551, 0.9119], ["O", 0.8844, 0.4471, 0.7475], ["O", 0.4967, 0.9941, 0.6439], ["Ga", 0.148, 0.6298, 0.7239], ["O", 0.3158, 0.8248, 0.9164], ["Ga", 0.3234, 0.3864, 0.7171], ["Ga", 0.2001, 0.5308, 0.6682], ["O", 0.1627, 0.3678, 0.644], ["O", 0.9232, 0.6416, 0.8011], ["O", 0.2259, 0.2472, 0.6876], ["Ga", 0.4209, 0.1591, 0.7311], ["O", 0.4505, 0.6395, 0.7956], ["Ga", 0.8405, 0.5002, 0.6613], ["O", 0.6788, 0.3496, 0.6446], ["Ga", 0.4125, 0.3131, 0.6676], ["O", 0.0497, 0.6488, 0.9088], ["Ga", 0.9566, 0.1488, 0.8742], ["Ga", 0.5701, 0.7213, 0.827], ["O", 0.8388, 0.1623, 0.9635], ["Ga", 0.8038, 0.9988, 0.9382], ["Ga", 0.3828, 0.8512, 0.8361], ["Ga", 0.1882, 0.8145, 0.886], ["O", 0.1234, 0.3015, 0.7424], ["O", 0.9462, 0.1475, 0.9137], ["Ga", 0.672, 0.088, 0.8229], ["O", 0.2218, 0.0937, 0.7446], ["Ga", 0.4926, 0.9776, 0.9253], ["O", 0.9854, 0.9957, 0.6428], ["Ga", 0.3331, 0.5209, 0.9413], ["O", 0.5077, 0.0075, 0.9643], ["Ga", 0.1499, 0.9926, 0.9452], ["Ga", 0.1631, 0.5026, 0.8731], ["Ga", 0.0554, 0.0909, 0.6771], ["Ga", 0.6595, 0.3247, 0.9248], ["Ga", 0.0707, 0.6396, 0.8219], ["O", 0.8213, 0.659, 0.9636], ["O", 0.1756, 0.475, 0.9129], ["O", 0.0613, 0.453, 0.7013], ["Sc", 0.9827, 0.3165, 0.8205], ["O", 0.657, 0.8376, 0.6438], ["O", 0.1138, 0.5066, 0.8028], ["O", 0.5349, 0.6147, 0.8612], ["O", 0.7043, 0.7659, 0.6991], ["Sc", 0.2036, 0.1861, 0.8356], ["O", 0.3522, 0.677, 0.6435], ["Ga", 0.1584, 0.9224, 0.7207], ["O", 0.5612, 0.8608, 0.852], ["O", 0.1774, 0.8479, 0.643], ["Sc", 0.982, 0.3382, 0.9354], ["O", 0.1275, 0.2538, 0.7998], ["O", 0.3279, 0.1408, 0.8076], ["O", 0.3137, 0.6626, 0.964], ["O", 0.5875, 0.8216, 0.7503], ["O", 0.1721, 0.3559, 0.9624], ["O", 0.6156, 0.4636, 0.9123], ["O", 0.4969, 0.4859, 0.6454], ["O", 0.0036, 0.5112, 0.6442], ["Ga", 0.3257, 0.8935, 0.6689], ["O", 0.7391, 0.5102, 0.8599], ["Ga", 0.5539, 0.4635, 0.874], ["O", 0.4875, 0.6396, 0.9165], ["Ga", 0.5217, 0.2682, 0.8024], ["O", 0.5166, 0.9353, 0.8029], ["O", 0.3977, 0.2821, 0.8636], ["O", 0.6694, 0.3276, 0.964], ["O", 0.5807, 0.9147, 0.6941], ["O", 0.3333, 0.0157, 0.6997], ["Ga", 0.4636, 0.1509, 0.868], ["Ga", 0.5652, 0.6397, 0.7614], ["Ga", 0.8762, 0.8333, 0.782], ["O", 0.8207, 0.1664, 0.6432], ["O", 0.0612, 0.7385, 0.7374], ["O", 0.0647, 0.9638, 0.7919], ["O", 0.7756, 0.1566, 0.7327], ["O", 0.0263, 0.0349, 0.8584], ["O", 0.4756, 0.3274, 0.7073], ["O", 0.1247, 0.9437, 0.9065], ["Ga", 0.2387, 0.9632, 0.787], ["O", 0.0166, 0.5109, 0.9637], ["O", 0.0093, 0.7465, 0.8617], ["Ga", 0.7427, 0.9535, 0.7238], ["O", 0.3344, 0.9615, 0.8613], ["Ga", 0.6749, 0.0144, 0.6612], ["Ga", 0.7595, 0.5835, 0.8217], ["Ga", 0.96, 0.8688, 0.8816], ["O", 0.8391, 0.6683, 0.6438], ["O", 0.3681, 0.5501, 0.6929], ["O", 0.7559, 0.671, 0.7573], ["O", 0.9043, 0.0967, 0.696]]}, "structure_after_r2scan": {"lattice_angstrom": [[9.228, 5.328, 0.0], [-9.228, 5.328, 0.0], [0.0, 0.0, 45.137]], "sites_fractional": [["Si", 0.001, 0.5016, 0.6073], ["Si", 0.1688, 0.8348, 0.6074], ["Si", 0.0009, 0.0014, 0.6082], ["Si", 0.1683, 0.342, 0.609], ["Si", 0.336, 0.6688, 0.6062], ["Si", 0.3341, 0.1651, 0.6066], ["Si", 0.4999, 0.4981, 0.6079], ["Si", 0.6649, 0.8325, 0.6064], ["Si", 0.4981, 0.9999, 0.6061], ["Si", 0.6652, 0.335, 0.6074], ["Si", 0.8359, 0.6713, 0.6063], ["Si", 0.8342, 0.1695, 0.6073], ["C", 0.1671, 0.667, 0.5933], ["C", 0.3333, 0.9996, 0.5925], ["C", 0.167, 0.1704, 0.595], ["C", 0.336, 0.5019, 0.5933], ["C", 0.5012, 0.8355, 0.5925], ["C", 0.5001, 0.3332, 0.593], ["C", 0.6665, 0.6669, 0.5939], ["C", 0.8335, 0.0007, 0.5939], ["C", 0.666, 0.1685, 0.5938], ["C", 0.8331, 0.5015, 0.5937], ["C", 0.002, 0.8361, 0.5935], ["C", 0.9997, 0.3348, 0.5936], ["Si", 0.1665, 0.6664, 0.5515], ["Si", 0.3333, 0.9996, 0.5511], ["Si", 0.1664, 0.1676, 0.5522], ["Si", 0.3336, 0.4998, 0.5516], ["Si", 0.5001, 0.8336, 0.551], ["Si", 0.5, 0.3333, 0.5514], ["Si", 0.6662, 0.6665, 0.5515], ["Si", 0.8335, 0.0001, 0.5517], ["Si", 0.6663, 0.1671, 0.5515], ["Si", 0.8332, 0.5, 0.5515], ["Si", 0.0005, 0.8339, 0.5515], ["Si", 0.0001, 0.3335, 0.5517], ["C", 0.1667, 0.5, 0.5375], ["C", 0.3333, 0.8333, 0.5375], ["C", 0.1667, 1.0, 0.5375], ["C", 0.3333, 0.3333, 0.5375], ["C", 0.5, 0.6667, 0.5375], ["C", 0.5, 0.1667, 0.5375], ["C", 0.6667, 0.5, 0.5375], ["C", 0.8333, 0.8333, 0.5375], ["C", 0.6667, 1.0, 0.5375], ["C", 0.8333, 0.3333, 0.5375], ["C", 0.0, 0.6667, 0.5375], ["C", 0.0, 0.1667, 0.5375], ["Si", 0.1667, 0.5, 0.4956], ["Si", 0.3333, 0.8333, 0.4956], ["Si", 0.1667, 1.0, 0.4956], ["Si", 0.3333, 0.3333, 0.4956], ["Si", 0.5, 0.6667, 0.4956], ["Si", 0.5, 0.1667, 0.4956], ["Si", 0.6667, 0.5, 0.4956], ["Si", 0.8333, 0.8333, 0.4956], ["Si", 0.6667, 1.0, 0.4956], ["Si", 0.8333, 0.3333, 0.4956], ["Si", 0.0, 0.6667, 0.4956], ["Si", 0.0, 0.1667, 0.4956], ["C", 0.1667, 0.6667, 0.4816], ["C", 0.3333, 0.0, 0.4816], ["C", 0.1667, 0.1667, 0.4816], ["C", 0.3333, 0.5, 0.4816], ["C", 0.5, 0.8333, 0.4816], ["C", 0.5, 0.3333, 0.4816], ["C", 0.6667, 0.6667, 0.4816], ["C", 0.8333, 0.0, 0.4816], ["C", 0.6667, 0.1667, 0.4816], ["C", 0.8333, 0.5, 0.4816], ["C", 0.0, 0.8333, 0.4816], ["C", 0.0, 0.3333, 0.4816], ["Si", 0.1667, 0.6667, 0.4398], ["Si", 0.3333, 0.0, 0.4398], ["Si", 0.1667, 0.1667, 0.4398], ["Si", 0.3333, 0.5, 0.4398], ["Si", 0.5, 0.8333, 0.4398], ["Si", 0.5, 0.3333, 0.4398], ["Si", 0.6667, 0.6667, 0.4398], ["Si", 0.8333, 0.0, 0.4398], ["Si", 0.6667, 0.1667, 0.4398], ["Si", 0.8333, 0.5, 0.4398], ["Si", 0.0, 0.8333, 0.4398], ["Si", 0.0, 0.3333, 0.4398], ["C", 1.0, 0.5, 0.426], ["C", 0.1667, 0.8333, 0.426], ["C", 0.0, 0.0, 0.426], ["C", 0.1667, 0.3333, 0.426], ["C", 0.3333, 0.6667, 0.426], ["C", 0.3333, 0.1667, 0.426], ["C", 0.5, 0.5, 0.426], ["C", 0.6667, 0.8333, 0.426], ["C", 0.5, 1.0, 0.426], ["C", 0.6667, 0.3333, 0.426], ["C", 0.8333, 0.6667, 0.426], ["C", 0.8333, 0.1667, 0.426], ["Si", 1.0, 0.5, 0.384], ["Si", 0.1667, 0.8333, 0.384], ["Si", 0.0, 0.0, 0.384], ["Si", 0.1667, 0.3333, 0.384], ["Si", 0.3333, 0.6667, 0.384], ["Si", 0.3333, 0.1667, 0.384], ["Si", 0.5, 0.5, 0.384], ["Si", 0.6667, 0.8333, 0.384], ["Si", 0.5, 1.0, 0.384], ["Si", 0.6667, 0.3333, 0.384], ["Si", 0.8333, 0.6667, 0.384], ["Si", 0.8333, 0.1667, 0.384], ["C", 0.1667, 0.6667, 0.37], ["C", 0.3333, 0.0, 0.37], ["C", 0.1667, 0.1667, 0.37], ["C", 0.3333, 0.5, 0.37], ["C", 0.5, 0.8333, 0.37], ["C", 0.5, 0.3333, 0.37], ["C", 0.6667, 0.6667, 0.37], ["C", 0.8333, 0.0, 0.37], ["C", 0.6667, 0.1667, 0.37], ["C", 0.8333, 0.5, 0.37], ["C", 0.0, 0.8333, 0.37], ["C", 0.0, 0.3333, 0.37], ["H", 0.1667, 0.6667, 0.3463], ["H", 0.3333, 0.0, 0.3463], ["H", 0.1667, 0.1667, 0.3463], ["H", 0.3333, 0.5, 0.3463], ["H", 0.5, 0.8333, 0.3463], ["H", 0.5, 0.3333, 0.3463], ["H", 0.6667, 0.6667, 0.3463], ["H", 0.8333, 0.0, 0.3463], ["H", 0.6667, 0.1667, 0.3463], ["H", 0.8333, 0.5, 0.3463], ["H", 0.0, 0.8333, 0.3463], ["H", 0.0, 0.3333, 0.3463], ["Si", 0.0007, 0.4997, 0.0001], ["Si", 0.1655, 0.8324, 0.0019], ["Si", 0.9973, 0.9983, 0.9997], ["Si", 0.1676, 0.3343, 0.9994], ["Si", 0.332, 0.6654, 0.0009], ["Si", 0.3297, 0.1618, 0.9983], ["Si", 0.4975, 0.4984, 0.0006], ["Si", 0.6694, 0.8309, 0.9996], ["Si", 0.5017, 0.9997, 0.9996], ["Si", 0.667, 0.3308, 0.9994], ["Si", 0.8325, 0.663, 0.9996], ["Si", 0.8322, 0.1646, 0.0003], ["C", 0.1664, 0.6663, 0.0144], ["C", 0.3339, 0.9989, 0.0138], ["C", 0.1652, 0.1658, 0.013], ["C", 0.3322, 0.4993, 0.0144], ["C", 0.5012, 0.8315, 0.013], ["C", 0.4978, 0.3302, 0.0125], ["C", 0.666, 0.6641, 0.0139], ["C", 0.8326, 0.9987, 0.0138], ["C", 0.6671, 0.1654, 0.014], ["C", 0.8338, 0.4981, 0.0137], ["C", 0.9985, 0.8327, 0.0139], ["C", 0.9996, 0.3321, 0.0134], ["Si", 0.1665, 0.6666, 0.0561], ["Si", 0.3337, 0.0003, 0.0556], ["Si", 0.1664, 0.1665, 0.0553], ["Si", 0.3331, 0.4997, 0.0559], ["Si", 0.5004, 0.8329, 0.0554], ["Si", 0.4993, 0.3323, 0.0551], ["Si", 0.6664, 0.6662, 0.0557], ["Si", 0.8332, 0.9997, 0.0557], ["Si", 0.6669, 0.1666, 0.0556], ["Si", 0.8334, 0.4995, 0.0555], ["Si", 0.9994, 0.8333, 0.0557], ["Si", 0.9996, 0.3329, 0.0555], ["C", 0.1667, 0.5, 0.0696], ["C", 0.3333, 0.8333, 0.0696], ["C", 0.1667, 1.0, 0.0696], ["C", 0.3333, 0.3333, 0.0696], ["C", 0.5, 0.6667, 0.0696], ["C", 0.5, 0.1667, 0.0696], ["C", 0.6667, 0.5, 0.0696], ["C", 0.8333, 0.8333, 0.0696], ["C", 0.6667, 1.0, 0.0696], ["C", 0.8333, 0.3333, 0.0696], ["C", 0.0, 0.6667, 0.0696], ["C", 0.0, 0.1667, 0.0696], ["Si", 0.1667, 0.5, 0.1116], ["Si", 0.3333, 0.8333, 0.1116], ["Si", 0.1667, 1.0, 0.1116], ["Si", 0.3333, 0.3333, 0.1116], ["Si", 0.5, 0.6667, 0.1116], ["Si", 0.5, 0.1667, 0.1116], ["Si", 0.6667, 0.5, 0.1116], ["Si", 0.8333, 0.8333, 0.1116], ["Si", 0.6667, 1.0, 0.1116], ["Si", 0.8333, 0.3333, 0.1116], ["Si", 0.0, 0.6667, 0.1116], ["Si", 0.0, 0.1667, 0.1116], ["C", 0.1667, 0.6667, 0.1255], ["C", 0.3333, 0.0, 0.1255], ["C", 0.1667, 0.1667, 0.1255], ["C", 0.3333, 0.5, 0.1255], ["C", 0.5, 0.8333, 0.1255], ["C", 0.5, 0.3333, 0.1255], ["C", 0.6667, 0.6667, 0.1255], ["C", 0.8333, 0.0, 0.1255], ["C", 0.6667, 0.1667, 0.1255], ["C", 0.8333, 0.5, 0.1255], ["C", 0.0, 0.8333, 0.1255], ["C", 0.0, 0.3333, 0.1255], ["Si", 0.1667, 0.6667, 0.1674], ["Si", 0.3333, 0.0, 0.1674], ["Si", 0.1667, 0.1667, 0.1674], ["Si", 0.3333, 0.5, 0.1674], ["Si", 0.5, 0.8333, 0.1674], ["Si", 0.5, 0.3333, 0.1674], ["Si", 0.6667, 0.6667, 0.1674], ["Si", 0.8333, 0.0, 0.1674], ["Si", 0.6667, 0.1667, 0.1674], ["Si", 0.8333, 0.5, 0.1674], ["Si", 0.0, 0.8333, 0.1674], ["Si", 0.0, 0.3333, 0.1674], ["C", 1.0, 0.5, 0.1812], ["C", 0.1667, 0.8333, 0.1812], ["C", 0.0, 0.0, 0.1812], ["C", 0.1667, 0.3333, 0.1812], ["C", 0.3333, 0.6667, 0.1812], ["C", 0.3333, 0.1667, 0.1812], ["C", 0.5, 0.5, 0.1812], ["C", 0.6667, 0.8333, 0.1812], ["C", 0.5, 1.0, 0.1812], ["C", 0.6667, 0.3333, 0.1812], ["C", 0.8333, 0.6667, 0.1812], ["C", 0.8333, 0.1667, 0.1812], ["Si", 1.0, 0.5, 0.2231], ["Si", 0.1667, 0.8333, 0.2231], ["Si", 0.0, 0.0, 0.2231], ["Si", 0.1667, 0.3333, 0.2231], ["Si", 0.3333, 0.6667, 0.2231], ["Si", 0.3333, 0.1667, 0.2231], ["Si", 0.5, 0.5, 0.2231], ["Si", 0.6667, 0.8333, 0.2231], ["Si", 0.5, 1.0, 0.2231], ["Si", 0.6667, 0.3333, 0.2231], ["Si", 0.8333, 0.6667, 0.2231], ["Si", 0.8333, 0.1667, 0.2231], ["C", 0.1667, 0.6667, 0.2371], ["C", 0.3333, 0.0, 0.2371], ["C", 0.1667, 0.1667, 0.2371], ["C", 0.3333, 0.5, 0.2371], ["C", 0.5, 0.8333, 0.2371], ["C", 0.5, 0.3333, 0.2371], ["C", 0.6667, 0.6667, 0.2371], ["C", 0.8333, 0.0, 0.2371], ["C", 0.6667, 0.1667, 0.2371], ["C", 0.8333, 0.5, 0.2371], ["C", 0.0, 0.8333, 0.2371], ["C", 0.0, 0.3333, 0.2371], ["H", 0.1667, 0.6667, 0.2608], ["H", 0.3333, 0.0, 0.2608], ["H", 0.1667, 0.1667, 0.2608], ["H", 0.3333, 0.5, 0.2608], ["H", 0.5, 0.8333, 0.2608], ["H", 0.5, 0.3333, 0.2608], ["H", 0.6667, 0.6667, 0.2608], ["H", 0.8333, 0.0, 0.2608], ["H", 0.6667, 0.1667, 0.2608], ["H", 0.8333, 0.5, 0.2608], ["H", 0.0, 0.8333, 0.2608], ["H", 0.0, 0.3333, 0.2608], ["O", 0.2558, 0.7223, 0.6904], ["O", 0.2692, 0.6743, 0.8588], ["O", 0.3095, 0.1413, 0.9623], ["O", 0.4351, 0.4614, 0.7501], ["O", 0.6007, 0.1818, 0.8345], ["O", 0.8473, 0.1277, 0.8454], ["Ga", 0.8766, 0.5936, 0.7362], ["Sc", 0.6728, 0.6401, 0.9377], ["O", 0.691, 0.8327, 0.963], ["Ga", 0.9927, 0.2692, 0.7173], ["Ga", 0.4473, 0.827, 0.765], ["O", 0.8144, 0.218, 0.7947], ["Ga", 0.1706, 0.6824, 0.9433], ["O", 0.5753, 0.2234, 0.7613], ["O", 0.8596, 0.597, 0.6952], ["O", 0.9083, 0.9782, 0.7561], ["Ga", 0.9137, 0.5224, 0.8819], ["O", 0.1389, 0.3087, 0.8573], ["O", 0.5979, 0.441, 0.8057], ["O", 0.9921, 0.9931, 0.9623], ["Ga", 0.1053, 0.1218, 0.7645], ["O", 0.8464, 0.3631, 0.9087], ["O", 0.5398, 0.1452, 0.9063], ["Ga", 0.6018, 0.7772, 0.889], ["O", 0.2967, 0.6414, 0.7528], ["O", 0.0665, 0.9228, 0.6952], ["O", 0.004, 0.4648, 0.8527], ["O", 0.2454, 0.7945, 0.8099], ["O", 0.4893, 0.5085, 0.9642], ["Ga", 0.767, 0.2616, 0.7584], ["O", 0.1576, 0.828, 0.9648], ["Sc", 0.267, 0.4646, 0.7761], ["O", 0.7923, 0.7988, 0.9003], ["O", 0.3474, 0.158, 0.6424], ["O", 0.3534, 0.9318, 0.7558], ["Ga", 0.8973, 0.7821, 0.6782], ["O", 0.7724, 0.7509, 0.815], ["Ga", 0.5703, 0.7329, 0.6801], ["O", 0.6538, 0.9475, 0.912], ["O", 0.894, 0.4399, 0.7451], ["O", 0.5006, 0.9935, 0.6437], ["Ga", 0.1668, 0.6263, 0.7244], ["O", 0.3249, 0.8214, 0.9172], ["Ga", 0.3744, 0.404, 0.7126], ["Ga", 0.2256, 0.5337, 0.6683], ["O", 0.1688, 0.367, 0.6445], ["O", 0.9381, 0.6195, 0.8011], ["O", 0.2648, 0.2602, 0.6868], ["Ga", 0.4462, 0.1715, 0.7285], ["O", 0.4726, 0.6301, 0.7947], ["Ga", 0.8385, 0.5, 0.6606], ["O", 0.6655, 0.3482, 0.6453], ["Ga", 0.4634, 0.3177, 0.6637], ["O", 0.0655, 0.6358, 0.9082], ["Ga", 0.9706, 0.1379, 0.8744], ["Ga", 0.5879, 0.7081, 0.827], ["O", 0.8428, 0.1611, 0.9633], ["Ga", 0.8132, 0.9973, 0.9395], ["Ga", 0.3987, 0.8383, 0.8367], ["Ga", 0.2006, 0.8061, 0.8863], ["O", 0.135, 0.2969, 0.7454], ["O", 0.9539, 0.1403, 0.9137], ["Ga", 0.6886, 0.0768, 0.8219], ["O", 0.2518, 0.1015, 0.7435], ["Ga", 0.5034, 0.9708, 0.9258], ["O", 0.9952, 0.9905, 0.6446], ["Ga", 0.339, 0.516, 0.9414], ["O", 0.5122, 0.0053, 0.9643], ["Ga", 0.1521, 0.9874, 0.9455], ["Ga", 0.1791, 0.4907, 0.8731], ["Ga", 0.0963, 0.0984, 0.6771], ["Ga", 0.6699, 0.3195, 0.9252], ["Ga", 0.0861, 0.6207, 0.8216], ["O", 0.8255, 0.6573, 0.9638], ["O", 0.1856, 0.4588, 0.9125], ["O", 0.0939, 0.4537, 0.7017], ["Sc", 0.0015, 0.3012, 0.8195], ["O", 0.6594, 0.8366, 0.6435], ["O", 0.1349, 0.4925, 0.8026], ["O", 0.5456, 0.6015, 0.8608], ["O", 0.7481, 0.7844, 0.6986], ["Sc", 0.2217, 0.1758, 0.8368], ["O", 0.3471, 0.6798, 0.6422], ["Ga", 0.1951, 0.9204, 0.7231], ["O", 0.5782, 0.8502, 0.8512], ["O", 0.178, 0.8438, 0.6432], ["Sc", 0.993, 0.3341, 0.9361], ["O", 0.1481, 0.2394, 0.8006], ["O", 0.3431, 0.1249, 0.8082], ["O", 0.3165, 0.6569, 0.9639], ["O", 0.6078, 0.8188, 0.7492], ["O", 0.175, 0.3522, 0.9629], ["O", 0.6255, 0.4577, 0.9123], ["O", 0.5068, 0.489, 0.6442], ["O", 0.9958, 0.504, 0.6439], ["Ga", 0.3298, 0.8883, 0.6679], ["O", 0.7527, 0.4985, 0.8594], ["Ga", 0.5689, 0.454, 0.8739], ["O", 0.4936, 0.635, 0.9162], ["Ga", 0.5358, 0.2523, 0.8018], ["O", 0.5295, 0.9255, 0.8023], ["O", 0.4147, 0.2713, 0.863], ["O", 0.6727, 0.3273, 0.9641], ["O", 0.6094, 0.9211, 0.6948], ["O", 0.3656, 0.019, 0.6999], ["Ga", 0.4811, 0.1405, 0.8678], ["Ga", 0.5862, 0.6391, 0.7607], ["Ga", 0.8923, 0.8275, 0.7813], ["O", 0.8242, 0.1681, 0.6436], ["O", 0.0776, 0.732, 0.7377], ["O", 0.0832, 0.9488, 0.7893], ["O", 0.7999, 0.1554, 0.7312], ["O", 0.0407, 0.0238, 0.8585], ["O", 0.5193, 0.3388, 0.7042], ["O", 0.1298, 0.9315, 0.9071], ["Ga", 0.2547, 0.946, 0.7886], ["O", 0.0195, 0.5068, 0.9636], ["O", 0.0225, 0.7361, 0.8621], ["Ga", 0.7745, 0.9594, 0.7232], ["O", 0.3504, 0.9505, 0.8614], ["Ga", 0.6765, 0.0142, 0.6601], ["Ga", 0.7747, 0.5682, 0.8208], ["Ga", 0.9686, 0.8559, 0.8815], ["O", 0.8411, 0.6682, 0.6433], ["O", 0.4047, 0.5689, 0.6919], ["O", 0.7741, 0.6658, 0.7569], ["O", 0.9462, 0.1012, 0.6972]]}, "definitions": "The barrier for holes is the channel's valence edge less the insulator's, and that for electrons is the insulator's conduction edge less the channel's. By our own rule, the glass's valence edge passes over one filled level for every 20 anions, which in oxides usually puts it 0.2 to 0.7 eV under the highest, and with nitrogen can put it further. Its conduction edge passes over up to as many empty levels that are spread over fewer than ten atoms.", "run_times": ["r²SCAN and HSE06 on the channel's crystal (8 atoms): 8 s on 16 vCPUs (Intel Xeon).", "melt, quench and vibrations of the glass with PET-MAD, 6 runs (125 atoms): 2,678 to 3,683 s each on 4 vCPUs (AMD EPYC).", "r²SCAN relaxation of the glass in the DFT code, 6 runs (125 atoms): 161 to 437 s each on 16 vCPUs (AMD EPYC, Intel Xeon).", "levels of the glass in the DFT code, once with HSE06 and twice with dielectric-dependent PBE0, 6 runs (125 atoms): 468 to 979 s each on 16 vCPUs (AMD EPYC, Intel Xeon).", "melt and quench of the insulator on the channel with PET-MAD, 10 runs (295 atoms): 1,251 to 1,801 s each on 16 vCPUs (AMD EPYC, Intel Xeon).", "r²SCAN relaxation of the stack in the DFT code, 10 runs (391 atoms): 218 to 850 s each on 16 vCPUs (Intel Xeon)."]}